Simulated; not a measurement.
{"formula": "K2Pb2US6", "space_group": "C2/m", "property": "spin–orbit splittings at the band edges", "method": {"name": "r²SCAN with spin–orbit coupling", "program": "dft", "known_error": "In our tests on 11 semiconductors with no atom heavier than tellurium, r²SCAN's split-off energies were typically 5% under the measured ones (in Carrier and Wei, arXiv:cond-mat/0403409), while its gaps are usually too narrow, and its spin splittings have had only one test against measurement (Sakano et al., arXiv:1205.3005)."}, "notes": ["The bands, and so the gap, were made self-consistent with spin–orbit coupling, with no atom moved.", "The crystal has an inversion, which with time reversal keeps every level twofold, so no band's spins are split.", "Coordinates of k are in the reciprocal axes of the conventional cell.", "The remaining notes are on the crystal's structure and ground state.", "Without spin–orbit coupling, the gap in r²SCAN+rVV10 of a compound of Pb, Bi or Po can be far wider than the real one, as it is in PbTe and Bi₂Te₃.", "With spin–orbit coupling a gap in r²SCAN+rVV10 is usually too narrow, so it needn't be nearer the real one than the gap without."], "structure": {"cell": {"a": 7.282, "b": 12.221, "c": 7.621, "beta": 109.34}, "sites": [["K", "4g", 0, 0.1799, 0], ["Pb", "4h", 0, 0.3331, 0.5], ["U", "2c", 0, 0, 0.5], ["S", "4i", 0.2142, 0, 0.2955], ["S", "8j", 0.2194, 0.1495, 0.7044]], "relaxed_in": "r²SCAN+rVV10", "starting_structure": "a calculated one from the Alexandria database"}, "values": {"r²SCAN_gap_without_the_coupling_eV": 1.06, "r²SCAN_gap_with_the_coupling_eV": 0.84, "valence_top_at": "zone-boundary point k = (0.5, 0.5, 0)", "conduction_bottom_at": "near k = (0.67, 0, −0.08)", "valence_spin_splitting_meV": 0, "valence_spin_splitting_coefficient_α_eV_Å": 0, "conduction_spin_splitting_meV": 0, "conduction_spin_splitting_coefficient_α_eV_Å": 0}, "ground_state": {"method": "r²SCAN+rVV10", "program": "dft", "energy_above_hull_meV_per_atom": 39, "magnetic_order": "none"}, "notes_on_the_results": {"notes": ["Without the coupling, the conduction edge at the zone-boundary point k = (0.5, 0.5, 0) has three levels within 301 meV. With it, the second pair of levels there lies 450 meV higher than the first, and the third 612 meV higher. The closest fit to one threefold level has a split-off energy of 472 meV. That doesn't count as a value, since they may be unrelated f levels of U.", "Without the coupling, the valence edge isn't a threefold level that lies clear of the other bands, so it gets no split-off energy."]}, "run_times": {"this_property": ["r²SCAN single point, 2 runs (11 atoms): 23 s (30 k-points) and 49 s (135 k-points) on 4 vCPUs (Intel Xeon).", "r²SCAN single point with band energies, 2 runs (11 atoms, 30 k-points): 6 s (bands at 78 k-points) and 7 s (bands at 58 k-points) on 16 vCPUs (AMD EPYC).", "r²SCAN single point with band energies (11 atoms, 30 k-points, bands at 34 k-points): 13 s on 4 vCPUs (AMD EPYC).", "r²SCAN+SOC single point with band energies (11 atoms, 30 k-points, with a search for the band edges over many further k-points): 13 s on 16 vCPUs (AMD EPYC).", "Together these used 13 vCPU-minutes."]}}